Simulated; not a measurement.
{"formula": "Hf5TiN6", "space_group": "C2/m", "property": "relaxed structure and formation energy", "method": {"name": "r²SCAN", "program": "dft", "known_error": "On compounds other than oxides and halides in our tests, it missed measured formation enthalpies by 0.06 eV per atom and volumes by 1.6% on average. Its competing phases and elements may have used one too. Put on one zero, their energies agreed within 0.13 meV per atom in nine of ten, but about one magnetic run in fifty ended in another state."}, "notes": ["A learned potential took the relaxation's first steps, and DFT finished it. No distortion of lower symmetry was looked for, except any that an order of spins or orbitals brings, so the crystal may be unstable against one.", "The values with spin–orbit coupling rest on a further run, with no atom moved. All the others leave it out.", "The hull is built from a list of measured and predicted phases of these elements, in the same method. Most of those were relaxed by a learned potential and then loosely by DFT, which in a few left the potential's cell as it was.", "In our tests the cohesive energies of 22 transition metals missed by 0.4 eV per atom on average, and a compound carries its elements' errors in proportion.", "The states at the Fermi level are averaged over about 0.1 eV.", "A label such as Hf1 counts that element's sites, in the structure's order.", "The formation energy is relative to hcp Hf, ω-Ti (lower in r²SCAN than its usual form) and N₂ molecules.", "Our list of phases has no other structure of this formula, so none was compared."], "caution": "Some of these results are doubtful; see the notes after them.", "values": {"formation_energy_eV_per_atom": -1.882, "energy_above_hull_meV_per_atom": 40, "cohesive_energy_eV_per_atom": 7.32, "band_gap_eV": 0.0, "states_at_fermi_level_per_eV_per_atom": 0.32, "unenhanced_sommerfeld_coefficient_mJ_per_K2_per_mol_of_atoms": 0.76, "density_g_per_cm3": 12.55, "volume_Å3_per_atom": 11.3, "magnetic_order": "none", "list_of_orders": [{"order": "parallel spins (0.4 μB on Ti)", "energy_meV_per_magnetic_atom": -1.6}, {"order": "no moments", "energy_meV_per_magnetic_atom": 0}], "formation_energy_with_spin_orbit_eV_per_atom": -1.878, "band_gap_with_spin_orbit_eV": 0.0, "states_at_fermi_level_with_spin_orbit_per_eV_per_atom": 0.32, "dimensions_of_bonding": 3, "is_polar": false, "nearest_neighbours_Å": {"Hf–N": 2.23, "Ti–N": 2.23}, "neighbours": {"Hf1": "6 N at 2.25 Å, 10 Hf (4 at 3.16, 4 at 3.17 and 2 at 3.20 Å) and 2 Ti at 3.17 Å [HfN₆ octahedron]", "Hf2": "6 N (2 at 2.23, 2 at 2.25 and 2 at 2.27 Å), 10 Hf at 3.12 to 3.20 Å and 2 Ti at 3.16 Å [HfN₆ octahedron]", "Hf3": "6 N (4 at 2.24 and 2 at 2.25 Å), 9 Hf at 3.16 to 3.19 Å and 3 Ti (2 at 3.17 and 1 at 3.18 Å) [HfN₆ octahedron]", "Ti": "6 N (2 at 2.23 and 4 at 2.24 Å) and 12 Hf (4 at 3.16, 6 at 3.17 and 2 at 3.18 Å) [TiN₆ octahedron]", "N1": "5 Hf (2 at 2.23, 2 at 2.24 and 1 at 2.25 Å) and 1 Ti at 2.23 Å", "N2": "1 Ti at 2.24 Å and 5 Hf (1 at 2.24, 3 at 2.25 and 1 at 2.27 Å)"}, "lowest_mixture_of_other_formulas": [{"formula": "HfN", "space_group": "P6_3/mmc", "share_of_atoms": 0.833, "formation_energy_eV_per_atom": -1.918, "structure_is_from": "OQMD"}, {"formula": "TiN", "space_group": "Fm-3m", "share_of_atoms": 0.167, "formation_energy_eV_per_atom": -1.943, "structure_is_from": "the Materials Project"}], "energy_above_that_mixture_meV_per_atom": 40}, "structure": {"cell": {"a": 5.496, "b": 9.52, "c": 5.494, "beta": 109.43}, "sites": [["Hf", "2a", 0, 0, 0], ["Hf", "4g", 0, 0.336, 0], ["Hf", "4h", 0, 0.1658, 0.5], ["Ti", "2d", 0, 0.5, 0.5], ["N", "4i", 0.2505, 0, 0.7484], ["N", "8j", 0.2488, 0.3336, 0.7483]], "relaxed_in": "r²SCAN", "before_relaxation": {"source": "a calculated one from the Alexandria database", "space_group": "C2/m", "cell": {"a": 5.502, "b": 9.564, "c": 5.507, "beta": 109.35}, "sites": [["Hf", "2a", 0, 0, 0], ["Hf", "4g", 0, 0.3358, 0], ["Hf", "4h", 0, 0.1662, 0.5], ["Ti", "2d", 0, 0.5, 0.5], ["N", "4i", 0.2506, 0, 0.7485], ["N", "8j", 0.249, 0.3334, 0.7487]]}}, "notes_on_the_results": {"notes": ["Through their 6 N, Hf1 and Hf2 each share edges with 10 Hf and 2 Ti, and corners with 4 Hf (Hf–N–Hf 179°) and 2 Ti. Through its 6 N, Hf3 shares edges with 9 Hf and 3 Ti, and corners with 6 Hf (Hf–N–Hf 179°). Through its 6 N, Ti shares edges with 12 Hf, and corners with 6 Hf.", "The HfN in the mixture lies 39 meV per atom below a measured form, which is in space group Fm-3m (COD 1539063).", "The relaxed crystal is itself among the listed phases, one from Alexandria.", "This is the lowest state found from seven collinear starts. The list's distances and energies, per Ti, are from rougher runs with fewer k-points, on the structure relaxed from parallel spins. The differences below zero are too small for those runs to tell, and the lowest had no final run."]}, "run_times": {"relaxation_and_ground_state": ["The learned potential PET-MAD, first guess at the structure, which DFT may not use (12 atoms): 12 s on 4 vCPUs (AMD EPYC).", "r²SCAN single point, 4 runs (12 atoms): from 17 s (80 k-points, spin-polarised) to 36 s (288 k-points, light settings) on 4 vCPUs (AMD EPYC), summing to 1.9 min.", "r²SCAN single point, 7 runs: from 13 s (12 atoms, 294 k-points, spin-polarised, light settings) to 54 s (24 atoms, 144 k-points, spin-polarised, light settings) on 16 vCPUs (AMD EPYC), summing to 3.1 min.", "r²SCAN relaxation, 4 runs (12 atoms, 288 k-points, spin-polarised): from 21 s (2 steps) to 40 s (5 steps) on 16 vCPUs (AMD EPYC), summing to 1.9 min.", "r²SCAN single point (24 atoms, 147 k-points, spin-polarised, light settings): 50 s on 16 vCPUs (AMD EPYC).", "r²SCAN single point with band energies (12 atoms, 288 k-points, bands at 476 k-points): 20 s on 16 vCPUs (AMD EPYC).", "r²SCAN single point with density of states (12 atoms, 135 k-points, 1,080-point k-mesh for the density of states): 14 s on 16 vCPUs (AMD EPYC).", "r²SCAN+SOC single point with density of states (12 atoms, 135 k-points, 1,080-point k-mesh for the density of states): 59 s on 16 vCPUs (AMD EPYC).", "Together these used 2.1 vCPU-hours."]}}